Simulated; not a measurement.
{"molecule": "ZnH2", "what": "How zinc dihydride ionises, takes up an electron and breaks into ions, in the gas", "formula": "H2Zn", "about": "Each species is calculated as one molecule in vacuum, in its lowest form found. Molecules are chosen to fill series, and some have never been made.", "series": ["The ions of MH2, in the gas", "The ions of ZnHX, in the gas", "The ions of ZnX2, in the gas", "The ions of ZnH₂₋ₙMeₙ, in the gas", "The ions of ZnH₂₋ₙEtₙ, in the gas", "The ions of ZnH₂₋ₙ(iPr)ₙ, in the gas", "The ions of ZnH₂₋ₙ(tBu)ₙ, in the gas", "The ions of ZnH₂₋ₙ(CF3)ₙ, in the gas", "The ions of ZnH₂₋ₙ(vinyl)ₙ, in the gas", "The ions of ZnH₂₋ₙPhₙ, in the gas", "The ions of ZnH₂₋ₙ(SiH3)ₙ, in the gas", "The ions of ZnH₂₋ₙ(SiMe3)ₙ, in the gas", "The ions of ZnH₂₋ₙFₙ, in the gas", "The ions of ZnH₂₋ₙClₙ, in the gas", "The ions of ZnH₂₋ₙBrₙ, in the gas", "The ions of ZnH₂₋ₙIₙ, in the gas", "The ions of ZnH₂₋ₙ(NCO)ₙ, in the gas", "The ions of ZnH₂₋ₙ(NH2)ₙ, in the gas", "The ions of ZnH₂₋ₙ(NHMe)ₙ, in the gas", "The ions of ZnH₂₋ₙ(NHtBu)ₙ, in the gas", "The ions of ZnH₂₋ₙ(NMe2)ₙ, in the gas", "The ions of ZnH₂₋ₙ(NEtMe)ₙ, in the gas", "The ions of ZnH₂₋ₙ(NEt2)ₙ, in the gas", "The ions of ZnH₂₋ₙ(OH)ₙ, in the gas", "The ions of ZnH₂₋ₙ(OMe)ₙ, in the gas", "The ions of ZnH₂₋ₙ(OEt)ₙ, in the gas", "The ions of ZnH₂₋ₙ(OiPr)ₙ, in the gas", "The ions of ZnH₂₋ₙ(OtBu)ₙ, in the gas", "The ions of ZnH₂₋ₙ(OSiMe3)ₙ, in the gas", "The ions of ZnH₂₋ₙ(SH)ₙ, in the gas", "The ions of ZnH₂₋ₙ(SMe)ₙ, in the gas", "Ions by the loss of H from MH2, in the gas", "Ions by the loss of H from ZnHX, in the gas", "Ions by the loss of X from ZnHX, in the gas", "Ions by the loss of X from ZnX2, in the gas"], "method": {"program": "PySCF 2.15.1, with density fitting. Our own code converges most of its orbitals, by direct minimisation, moves the atoms, and does some of its sums in a faster order.", "structures": "Relaxed in ωB97X-D3(BJ) and def2-TZVP (def2-SVP on C and H past 12 atoms), with core potentials beyond Kr, and with diffuse s and p functions for an anion. Differences of its forces gave the harmonic vibrations. Hirshfeld's charges and spins rest on spherical, spin-restricted Hartree–Fock atoms in their ground configurations, with fractional fillings.", "search": "A neutral's shapes, conformers and spins were searched with the learned potential OrbMol-v2, and then with DFT. Each ion was relaxed in its likely spins, first in def2-SVP, from the neutral's structure, from forms that the potential proposed and, with up to 8 atoms, from stretched and bent ones. It's the lowest form that any start reached, even if its bonds changed. Other isomers weren't searched for, and may lie lower.", "energies": "Differences of single points on those structures, with all electrons and scalar relativity (X2C), in x2c-TZVPPall with diffuse s, p and d functions (on H, x2c-TZVPall with a diffuse s). Each electronic state is the lowest found in ωB97X-D3(BJ), and the other methods start from it. Open shells are unrestricted, and so is a singlet where that was found to lower it. The main method is ωB97M-V, whose VV10 term is added after convergence, and B2GP-PLYP is a double hybrid. Each species has the spin that is lowest in ωB97M-V, unless all three other functionals put another lower. PBE0, and r²SCAN more so, tend to spread a hole or an extra electron too widely, which makes such ions too stable. An anion counts only if it holds its electron, in ωB97M-V and at its own structure, since the energy of one that doesn't depends on the basis.", "CCSD(T)": "On BHandHLYP's determinant of the same state, in x2c-QZVPPall with diffuse s to f functions (on H, x2c-TZVPPall with diffuse s and p). The empty orbitals are cut to the natural ones with fillings over about 10⁻⁴, and MP2 adds the rest. The valence is correlated, with the outer core of groups 1 to 12 and the filled d shell of groups 13 and 14. It isn't extrapolated to a complete basis.", "shared_terms": "Every method's value includes the same spin–orbit shift, from two-component X2C with Boettger's screening, in a split-valence basis, with 30% exact and 70% non-collinear Slater exchange, whose spin part is scaled where a transition metal's spin would otherwise change. In tests that scaling itself lowered a state by up to 0.14 eV (2% of an ionisation energy), and which states had it isn't recorded. The shift can also miss much of a degenerate level's lowering, which matters most in small radicals of heavy metals. Adiabatic values and thresholds are for 0 K, with the same unscaled zero-point energies. Vertical ones have none. An affinity is positive where the anion lies below the neutral.", "neutrals_whose_search_was_refined_in_PBE0-D3(BJ)_in_dft": ["ZnH2", "ZnH"]}, "checks_against_measurements": ["On 58 measured vertical ionisation energies of main-group molecules (all closed-shell, and mostly halides, hydrides and organics), ωB97M-V is off by a mean of 0.14 eV (1.3%), which passes the limit of 3% that was set beforehand, as do its trends. It had no case like this one, so this counts as unchecked.", "On 34 measured adiabatic ionisation energies of main-group molecules (mostly small hydrides, halides and alkyls, and none of Ga, In, Sn or Zn), ωB97M-V is off by a mean of 0.16 eV (1.6%), which passes the limit of 3% that was set beforehand, as do its trends. It had no case like this one, so this counts as unchecked.", "On 16 measured thresholds of dissociative ionisation (of halomethanes, three hydrides and three carbonyls), ωB97M-V is off by a mean of 0.25 eV (2.1%), which passes the limit of 3% that was set beforehand, as do its trends. It had no case like this one, so this counts as unchecked.", "Vertical affinities and the other thresholds have no check of their own."], "check_of_the_search": "120 of these molecules, of up to 25 atoms, were drawn at random and calculated again from other starts, with twice the search. Of 63 main-group ones, 59 kept their ionisation energies and adiabatic affinity within 0.05 eV (about 0.5% of an ionisation energy), and in 1 a value changed by over 0.2 eV or only one search found the ion. Of 57 with a transition metal, 54 kept their ionisation energies and adiabatic affinity within 0.05 eV (about 0.5% of an ionisation energy), and in none a value changed by over 0.2 eV or only one search found the ion.", "check_in_a_second_code": "Psi4 1.11 repeated ωB97M-V's single points for 56 small molecules drawn at random, from its own first guess and with no search for the electronic state. Of 99 adiabatic ionisation energies and affinities, 88 agree within 0.02 eV (about 0.2% of an ionisation energy, or 1% of an affinity), and 9 differ by over 0.1 eV. In 8 of those Psi4's total energies are the higher, as they would be if it stopped in a higher state. The median difference is 0.3 meV. ", "ionisation": {"vertical_ionisation_energy": {"eV": {"ωB97M-V": 10.88, "PBE0-D3(BJ)": 10.65, "r²SCAN-D4": 10.68, "B2GP-PLYP-D3(BJ)": 10.71, "CCSD(T)": 10.8}, "agreement": "They agree on its sign, and span 0.23 eV (2% of ωB97M-V's).", "of_which_eV": {"spin–orbit": 0.0}}, "adiabatic_ionisation_energy": {"eV": {"ωB97M-V": 10.63, "PBE0-D3(BJ)": 10.42, "r²SCAN-D4": 10.46, "B2GP-PLYP-D3(BJ)": 10.5, "CCSD(T)": 10.62}, "agreement": "They agree on its sign, and span 0.21 eV (2% of ωB97M-V's).", "of_which_eV": {"zero-point": -0.15, "spin–orbit": 0.0}}, "the_ion's_relaxation_from_the_neutral's_structure_in_ωB97M-V_eV": -0.1, "the_orbital_that_is_emptied_in_ωB97M-V": {"percent_on": {"H 1s": 96, "beyond the free atoms' filled and partly filled shells": 4}, "rms_radius_Å": 1.7, "without_that_electron_it_is_a": "doublet"}}, "attachment": {"notes": ["At the neutral's structure, ZnH2⁻ isn't bound in these calculations, so no vertical affinity is given.", "No form of ZnH2⁻ was found that holds its electron and lies less than 1 eV above ZnH2, in ωB97X-D3(BJ) and without zero-point energy."]}, "breaking": {"a_threshold_is": "The least energy that an electron has to bring, for two parts at rest in their lowest forms. An ion can appear later than that, since no barrier or rate of breaking is calculated, and attachment happens only at the molecule's resonances, which aren't calculated either. A negative threshold means that the step gives out energy. To break a bond into neutrals or an ion pair, an electron usually has to excite the molecule first, which can take several eV more than the energy given. Only the breaks that are listed were calculated, and another, such as one within a ligand or the loss of H2 or HX, may need less.", "breaks": [{"parts": [{"species": "ZnH", "name": "zinc monohydride", "spins": {"ZnH": "doublet", "ZnH⁺": "singlet", "ZnH⁻": "singlet"}, "in_ωB97M-V_eV": {"adiabatic ionisation energy": 7.82, "adiabatic electron affinity": 0.82}}, {"species": "H", "name": "hydrogen atom", "spins": {"H": "doublet", "H⁺": "singlet", "H⁻": "singlet"}, "in_ωB97M-V_eV": {"adiabatic ionisation energy": 13.45, "adiabatic electron affinity": 0.76}}], "thresholds": [{"bond dissociation energy at 0 K": "ZnH2 → ZnH + H", "eV": {"ωB97M-V": 3.38, "PBE0-D3(BJ)": 3.2, "r²SCAN-D4": 3.27, "B2GP-PLYP-D3(BJ)": 3.26, "CCSD(T)": 3.38}, "agreement": "They agree on its sign, and span 0.18 eV (5% of ωB97M-V's).", "of_which_eV": {"zero-point": -0.22, "spin–orbit": 0.0}}, {"dissociative ionisation": "e⁻ + ZnH2 → ZnH⁺ + H + 2 e⁻", "eV": {"ωB97M-V": 11.2, "PBE0-D3(BJ)": 11.13, "r²SCAN-D4": 11.38, "B2GP-PLYP-D3(BJ)": 11.12, "CCSD(T)": 11.19}, "agreement": "They agree on its sign, and span 0.26 eV (2% of ωB97M-V's).", "of_which_eV": {"zero-point": -0.2, "spin–orbit": 0.0}, "dissociation_energy_of_ZnH2⁺_into_these_in_ωB97M-V_eV": 0.57}, {"dissociative ionisation": "e⁻ + ZnH2 → ZnH + H⁺ + 2 e⁻", "eV": {"ωB97M-V": 16.83, "PBE0-D3(BJ)": 16.84, "r²SCAN-D4": 16.88, "B2GP-PLYP-D3(BJ)": 16.83, "CCSD(T)": 16.98}, "agreement": "They agree on its sign, and span 0.15 eV (1% of ωB97M-V's).", "of_which_eV": {"zero-point": -0.22, "spin–orbit": 0.0}, "dissociation_energy_of_ZnH2⁺_into_these_in_ωB97M-V_eV": 6.21}, {"dissociative attachment": "e⁻ + ZnH2 → ZnH⁻ + H", "eV": {"ωB97M-V": 2.56, "PBE0-D3(BJ)": 2.44, "r²SCAN-D4": 2.54, "B2GP-PLYP-D3(BJ)": 2.53, "CCSD(T)": 2.53}, "agreement": "They agree on its sign, and span 0.12 eV (5% of ωB97M-V's).", "of_which_eV": {"zero-point": -0.26, "spin–orbit": 0.0}}, {"dissociative attachment": "e⁻ + ZnH2 → ZnH + H⁻", "eV": {"ωB97M-V": 2.62, "PBE0-D3(BJ)": 2.62, "r²SCAN-D4": 2.59, "B2GP-PLYP-D3(BJ)": 2.75, "CCSD(T)": 2.66}, "agreement": "They agree on its sign, and span 0.16 eV (6% of ωB97M-V's).", "of_which_eV": {"zero-point": -0.22, "spin–orbit": 0.0}}, {"ion pair": "e⁻ + ZnH2 → ZnH⁺ + H⁻ + e⁻", "eV": {"ωB97M-V": 10.44, "PBE0-D3(BJ)": 10.55, "r²SCAN-D4": 10.7, "B2GP-PLYP-D3(BJ)": 10.61, "CCSD(T)": 10.47}, "agreement": "They agree on its sign, and span 0.26 eV (2% of ωB97M-V's).", "of_which_eV": {"zero-point": -0.2, "spin–orbit": 0.0}}]}], "notes": ["In ωB97M-V the lowest dissociative ionisation here is e⁻ + ZnH2 → ZnH⁺ + H + 2 e⁻, at 11.20 eV. It's the lowest in the other methods too.", "In ωB97M-V the lowest dissociative attachment here is e⁻ + ZnH2 → ZnH⁻ + H, at 2.56 eV. It's the lowest in the other methods too."]}, "structures": [{"species": "ZnH2", "spin": "singlet", "in_ωB97X-D3(BJ)": {"parts": [{"part": "Zn", "count": 1, "Hirshfeld_charge_e": 0.35}, {"part": "H", "count": 2, "distances_Å": {"Zn–H": 1.542}, "Hirshfeld_charge_e": -0.18}], "angles_degrees": {"H–Zn–H": [180]}, "zero_point_energy_eV": 0.32, "harmonic_wavenumbers_cm⁻¹": "656 656 1921 1934", "atoms_Å": "Zn 0.000 0.000 0.000; H 1.442 -0.133 0.530; H -1.442 0.133 -0.529"}}, {"species": "ZnH2⁺", "spin": "doublet", "⟨S²⟩_in_ωB97M-V": 0.78, "starts_relaxed": {"by the learned potential": 16, "by DFT": 6}, "in_ωB97X-D3(BJ)": {"parts": [{"part": "Zn", "count": 1, "Hirshfeld_charge_e": 0.78, "Hirshfeld_spin": 0.2}, {"part": "H", "count": 2, "distances_Å": {"Zn–H": 1.633}, "Hirshfeld_charge_e": 0.11, "Hirshfeld_spin": 0.4}], "angles_degrees": {"H–Zn–H": [132]}, "zero_point_energy_eV": 0.167, "harmonic_wavenumbers_cm⁻¹": "227 958 1508", "atoms_Å": "Zn 0.000 0.000 0.000; H 1.179 -0.084 1.127; H -1.617 0.188 0.132"}}], "run_times": ["ωB97X-D3(BJ) relaxations of a neutral species, with its vibrations, and its single points in four functionals and with spin–orbit coupling, and its ions at that structure, its Hartree–Fock orbitals and its dipole in small fields, in PySCF, 3 runs (1 to 3 atoms): 6 to 48 s each on 4 vCPUs (AMD EPYC).", "CCSD(T) in a quadruple-zeta basis, in PySCF, 5 runs (2 to 3 atoms): 9 to 36 s each on 8 vCPUs (AMD EPYC, Intel Xeon).", "search over the ions' shapes, conformers and spins, with the learned potential OrbMol-v2 (3 atoms): 17 s on 4 vCPUs (AMD EPYC).", "ωB97X-D3(BJ) relaxations of a cation, with its vibrations, and its single points in four functionals and with spin–orbit coupling, in PySCF, 3 runs (1 to 3 atoms): 4 to 49 s each on 4 vCPUs (AMD EPYC, Intel Xeon).", "ωB97X-D3(BJ) relaxations of an anion, in PySCF (3 atoms): 44 s on 4 vCPUs (AMD EPYC).", "ωB97X-D3(BJ) relaxations of an anion, with its vibrations, and its single points in four functionals and with spin–orbit coupling, in PySCF, 2 runs (1 to 2 atoms): 4 to 39 s each on 4 vCPUs (AMD EPYC).", "CCSD(T) in a quadruple-zeta basis, in PySCF, 3 runs (1 atoms): 4 s each on 4 vCPUs (AMD EPYC)."]}